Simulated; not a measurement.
{"formula": "SrAgAu2Ge", "space_group": "Imm2", "property": "electric field gradients and quadrupole couplings", "method": {"name": "r²SCAN", "program": "dft", "known_error": "These runs use's own PAW data, which differ from the ground state's."}, "notes": ["The gradients are for atoms at rest. Vzz is the tensor's principal value of largest size. A coupling is the size of eQVzz/h, for the isotope's tabulated quadrupole moment Q (Stone, IAEA, INDC(NDS)-0833, 2021). A site's number counts its element's sites in the structure's order.", "Spin–orbit coupling is left out, which can move the gradients at and beside Au. In our tests it moved some heavy elements' by next to nothing, and Bi's in Bi₂Se₃ by over half."], "caution": "Some of these results are doubtful; see the notes after them.", "structure": {"cell": {"a": 4.531, "b": 4.604, "c": 10.653}, "sites": [["Sr", "2a", 0, 0, 0], ["Ag", "2b", 0, 0.5, 0.2546], ["Au", "2a", 0, 0, 0.5996], ["Au", "2b", 0, 0.5, 0.7573], ["Ge", "2a", 0, 0, 0.3654]], "relaxed_in": "r²SCAN", "starting_structure": "a calculated one from the Alexandria database"}, "values": {"sites": {"Sr": {"Vzz_1e21_V_per_m2": -0.08, "asymmetry": 0.02, "isotope": "87Sr", "quadrupole_coupling_size_MHz": 0.591, "highest_NQR_line_MHz": 0.099}, "Ag": {"Vzz_1e21_V_per_m2": 4.89, "asymmetry": 0.69}, "Au1": {"Vzz_1e21_V_per_m2": -15.8, "asymmetry": 0.7, "Vzz_axis": "along c (towards a neighbouring Ge)", "isotope": "197Au", "quadrupole_coupling_size_MHz": 208, "highest_NQR_line_MHz": 112}, "Au2": {"Vzz_1e21_V_per_m2": -11.6, "asymmetry": 0.85, "Vzz_axis": "along a", "isotope": "197Au", "quadrupole_coupling_size_MHz": 153, "highest_NQR_line_MHz": 85.3}, "Ge": {"Vzz_1e21_V_per_m2": 2.8, "asymmetry": 0.41, "isotope": "73Ge", "quadrupole_coupling_size_MHz": 13.3, "highest_NQR_line_MHz": 2.18}}}, "ground_state": {"method": "r²SCAN", "program": "dft", "energy_above_hull_meV_per_atom": 46, "magnetic_order": "none"}, "notes_on_the_results": {"notes": ["By Löwdin's projections in the DFT code, Au1's d orbitals hold 9.70 electrons, and dxy + dx²−y² − (dxz + dyz)/2 − dz² is +0.06, with z along the axis of Vzz; Au2's d orbitals hold 9.67 electrons, and dxy + dx²−y² − (dxz + dyz)/2 − dz² is +0.08, with z along the axis of Vzz. These counts move charge from anions to cations, so they compare only between sites with like neighbours, and to about 0.03 electron. A positive imbalance makes Vzz more positive, but uneven p orbitals, which aren't counted, often outweigh it.", "The gradient at Au1 and Au2 is less sure than the known error says. Those of linear gold(I) were 11 to 38% too small, and those of square-planar gold(III) up to 1.9 mm/s off, most of all where the measured one is near zero.", "At Sr, Ag and Ge, a coarser mesh of k-points may change the gradient by up to a quarter, or by 0.04 × 10²¹ V/m² where it is small.", "Where the asymmetry is near 1, Vzz's sign and axis say little."]}, "run_times": {"this_property": ["r²SCAN single point with electric field gradients (5 atoms, 3,888 k-points): 4.2 min on 4 vCPUs (Intel Xeon).", "r²SCAN single point with electric field gradients on a coarser k-mesh as a check (5 atoms, 1,600 k-points): 48 s on 4 vCPUs (Intel Xeon).", "r²SCAN single point (5 atoms, 864 k-points): 30 s on 4 vCPUs (AMD EPYC).", "Together these used 22 vCPU-minutes."]}}